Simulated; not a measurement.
{"formula": "CsSrCl3", "space_group": "P4/mbm", "property": "refractive index and optical absorption", "method": {"name": "r²SCAN+rVV10 by independent particles, moved to HSE06's gap, without excitons, local fields, phonons or spin–orbit coupling", "program": "dft", "known_error": "In our tests on 54 crystals with direct gaps over 1.2 eV, it missed the refractive index measured below the gap by 3% on average, while Abbe numbers were about a quarter too high, and absorption near the edge was often only half the measured."}, "notes": ["The onsets rest on HSE06's gap, which is too narrow in such halides, and leave out excitons, which lower a real edge and so take back part of that error. In our tests on five, that gap lay from 1.5 eV under the measured edge of absorption to 0.3 above it.", "The remaining notes are on the crystal's structure and ground state.", "The gap of a halide in r²SCAN+rVV10 is typically 25 to 35% too narrow, by our tests."], "values": {"refractive_index_at_long_wavelengths": 1.62, "electronic_permittivity": 2.62, "refractive_index_at_589_nm": 1.64, "birefringence_at_long_wavelengths": 0.007, "birefringence_at_589_nm": 0.008, "abbe_number": 48, "onset_of_direct_absorption_at_1_per_μm_eV": 6.73, "onset_above_band_gap_eV": 0.1, "onset_of_direct_absorption_at_10_per_μm_eV": 7.46, "direct_absorption_at_589_nm_per_μm": 0, "efficiency_of_an_ideal_solar_cell_0.5_μm_thick_by_direct_absorption_percent": 0.0}, "structure": {"cell": {"a": 7.775, "c": 5.727}, "sites": [["Cs", "2c", 0, 0.5, 0.5], ["Sr", "2a", 0, 0, 0], ["Cl", "2b", 0, 0, 0.5], ["Cl", "4g", 0.1861, 0.6861, 0]], "relaxed_in": "r²SCAN+rVV10", "starting_structure": "a calculated one from the Materials Cloud three-dimensional crystals database, as copied in the data set Massive Atomic Diversity"}, "ground_state": {"method": "r²SCAN+rVV10", "program": "dft", "energy_above_hull_meV_per_atom": 21, "magnetic_order": "none"}, "notes_on_the_results": {"notes": ["Every transition is moved up by 0.73 eV, which makes the least direct gap 6.67 eV, as in HSE06. The band gap in HSE06 is 6.62 eV, and without phonons nothing is absorbed between the two.", "The transition across r²SCAN+rVV10's least direct gap, at Γ, is allowed: its Kane energy 2|p|²/m is 3.21 eV, as a mean over polarisations (4.8 across c and 0.00 along c). That is summed over the 2 transitions within about 0.03 eV of the lowest. Another strong transition lies only 0.08 eV higher, and isn't counted.", "The polarisations' onsets lie close together: their spread, from where one reaches 1 per μm to where all do, is 0.07 eV.", "Up to 14 eV, the mean ε₂, smoothed by 0.1 eV, has peaks of 4.3 at 8.9 eV and 3.2 at 10.7 eV."]}, "run_times": {"this_property": ["HSE06 single point (10 atoms, 16 k-points): 9 s on 16 vCPUs (AMD EPYC).", "r²SCAN+rVV10 single point with independent-particle optics, 2 runs (10 atoms, 48 k-points): 18 s (1 k-point for the optics, 47 empty bands) and 4.0 min (75 empty bands, k·p interpolation between the k-points) on 4 vCPUs (AMD EPYC).", "Together these used 20 vCPU-minutes."]}}